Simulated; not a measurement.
{"formula": "Hf5CoRu4", "space_group": "P4/mmm", "property": "magnetic ground state among collinear orders", "method": {"name": "r²SCAN", "program": "dft", "known_error": "On metals of V to Ni other than oxides and halides in our tests, it told rightly whether a magnet has a net moment or is an antiferromagnet in 82 of 96, made strong magnets' net moments 14% too large on average, and gave moments to 13 of 22 that have no magnetic order. Its competing phases and elements may have used any of our builds. Put on one zero, their energies agreed within 0.13 meV per atom in nine of ten, but about one magnetic run in fifty ended in another state."}, "notes": ["The moments are spins alone, and a site's is that within a sphere whose radius is about 0.4 of its atom's shortest bond.", "A label such as Hf3 counts that element's sites, in the structure's order.", "The values with spin–orbit coupling rest on a further run, with no atom moved and the spins started along c. All the others leave it out.", "The polarisation is averaged over about 0.1 eV.", "Moments that are too large can reverse the polarisation's sign, as they do in iron.", "r²SCAN puts the magnetic metals Cr, Fe and Co too low in energy beside many of their compounds, so one that has been made can seem unstable, most of all where that element is among its competing phases.", "In our tests r²SCAN made most magnetic metals' net moments too large, a few by over half. A weak moment can be several times too large, and even a large one may not be real."], "caution": "Some of these results are doubtful; see the notes after them.", "structure": {"cell": {"a": 3.213, "c": 16.167}, "sites": [["Hf", "1a", 0, 0, 0], ["Hf", "2g", 0, 0, 0.2011], ["Hf", "2g", 0, 0, 0.4023], ["Co", "1d", 0.5, 0.5, 0.5], ["Ru", "2h", 0.5, 0.5, 0.1003], ["Ru", "2h", 0.5, 0.5, 0.3008]], "relaxed_in": "r²SCAN", "starting_structure": "a calculated one from the Alexandria database"}, "values": {"magnetic_order": "ferromagnetic", "kind_of_order_is_decided_in_this_method": true, "net_moment_μB_per_formula_unit": 1.25, "magnetisation_T": 0.087, "site_moments_μB": {"Hf3": -0.07, "Co": 1.53, "Ru1": 0.04, "Ru2": 0.05}, "spin_polarisation_at_fermi_level_percent": 40, "with_spin_orbit": {"sizes_of_spin_moments_μB": {"Co": 1.52}, "net_spin_moment_μB_per_formula_unit": 1.2}, "without_it_on_the_same_k_points": {"sizes_of_spin_moments_μB": {"Co": 1.52}, "net_spin_moment_μB_per_formula_unit": 1.21}, "list_of_orders": [{"order": "parallel spins", "energy_meV_per_magnetic_atom": 0}, {"order": "spins opposed in none of the Co–Co pairs at 3.21 Å, none at 4.54 Å and all at 16.17 Å", "energy_meV_per_magnetic_atom": 1.0}, {"order": "spins opposed in 1/4 of the Co–Co pairs at 3.21 Å, half at 4.54 Å and none at 16.17 Å", "energy_meV_per_magnetic_atom": 25}, {"order": "spins opposed in half of the Co–Co pairs at 3.21 Å, half at 4.54 Å and none at 16.17 Å", "energy_meV_per_magnetic_atom": 50}, {"order": "spins opposed in all of the Co–Co pairs at 3.21 Å, none at 4.54 Å and all at 16.17 Å", "energy_meV_per_magnetic_atom": 111}]}, "ground_state": {"method": "r²SCAN", "program": "dft", "energy_above_hull_meV_per_atom": 12}, "notes_on_the_results": {"notes": ["By their coarse meshes of k-points, the list's energies can be several meV off.", "This is the lowest state found from nine collinear starts. The list's distances and energies, per Co, are from rougher runs with fewer k-points, on the structure relaxed from parallel spins. With the full k-points, and relaxed only where that promised a gain, the best other state lies 4.9 meV per Co higher. The list leaves out further states, from +72 up."]}}